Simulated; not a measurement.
{"formula": "Ca5Zn2Sn5", "space_group": "Immm", "property": "optical response and colour of a metal", "method": {"name": "r²SCAN", "program": "dft", "known_error": "In our tests on 21 metals, its reflectance near 633 nm missed the measured one by 4 percentage points in the median, but by 19 to 28 in copper, TiN and AuAl₂, and in an earlier test by 38 in VN."}, "notes": ["The spectrum is that of independent particles, without local fields or spin–orbit coupling. The free electrons' damping isn't calculated, but taken as 0.1 eV. The transitions between bands are smeared by 0.1 eV, and their lifetimes, which would smooth peaks and dips, are left out.", "A reflectance is a flat surface's at normal incidence, and the colour is that of its mirror reflection in daylight. They and ε are means over polarisations. The film is free-standing and has that mean ε, and the sunlight is AM1.5G. The sphere is far smaller than the wavelength, and a value for a range is a mean over photon energy.", "The lowest plasmon is taken as the first energy at which ε₁ rises through zero with an ε₂ under 2, or under 5 if that zero is sharp. The strongest peak of energy loss can lie far higher. Over 8 eV ε₁ often grazes zero, so the plasmon can be many eV wide, and another zero could have counted. Its energy hasn't been tested against measurement."], "structure": {"cell": {"a": 4.689, "b": 10.023, "c": 13.638}, "sites": [["Ca", "2a", 0, 0, 0], ["Ca", "8l", 0, 0.308, 0.143], ["Zn", "4j", 0.5, 0, 0.1532], ["Sn", "2c", 0.5, 0.5, 0], ["Sn", "4h", 0, 0.3043, 0.5], ["Sn", "4i", 0, 0, 0.2584]], "relaxed_in": "r²SCAN", "starting_structure": "a calculated one from the Alexandria database"}, "values": {"unscreened_plasma_energy_of_free_electrons_eV": 3.24, "least_unscreened_plasma_energy_over_polarisations_eV": 2.51, "polarisation_of_plasmon_and_onset": "along b", "lowest_plasmon_eV": 12.19, "interband_onset_eV": null, "reflectance_percent": {"450 nm": 56, "550 nm": 53, "633 nm": 53, "650 nm": 53}, "permittivity_at_633_nm": {"ε1": 4.2, "ε2": 22}, "interband_ε2": {"0.5 eV": 33, "0.75 eV": 19, "1 eV": 13, "1.25 eV": 15, "1.5 eV": 18, "2 eV": 21, "3 eV": 16, "5 eV": 5.2}, "colour_CIELAB": {"L*": 78, "a*": 1, "b*": -3, "C*": 3}, "sunlight_absorbed_by_an_opaque_piece_percent": 47, "daylight_through_a_10_nm_film_percent": 21, "width_of_hyperbolic_range_eV": 0.0, "absorption_of_a_small_sphere_in_water_um2_per_um3": {"400 to 700 nm": 12, "700 to 1350 nm": 4.8}, "mean_interband_ε2_from_800_to_2500_nm": 18}, "ground_state": {"method": "r²SCAN", "program": "dft", "energy_above_hull_meV_per_atom": 63, "magnetic_order": "none"}, "notes_on_the_results": {"notes": ["The free electrons' plasma energy is 3.24 eV (2.5 along a, 4.2 along b and 2.8 along c). The plasmon is given for light polarised along b, where the crystal conducts best. That polarisation's ε₁ first rises through zero at 1.40 eV, but with an ε₂ of 15 that is too damped to count as a plasmon. The lowest zero that is sharp, or has little loss, is the plasmon at 12.19 eV.", "Up to 8 eV, the mean ε₂ of the transitions between bands has a local peak of 24 at 1.8 eV. For light polarised along b, the ε₂ of the transitions between bands is already over 1 at 0.3 eV, the lowest energy that is looked at, so no onset is given. A clear window, in which it stays under 1 just above the plasmon, is looked for only where the plasmon lies under 5 eV.", "At 633 nm, by axis, ε is 12 + 18i along a, 4.6 + 18i along b and −3.9 + 31i along c. Depending on the polarisation, it reflects 47% along a, 48% along b and 63% along c, a contrast of 16 points.", "The absorption of a small sphere of it in water has no strong, clear peak between 0.5 and 5 eV, but rises to 107 μm² per μm³ by 5 eV. The sphere's plasmon needs ε₁ near −3.5 and a small ε₂.", "From 1.85 eV to 2.94 eV, ε₁ is negative for one polarisation and positive for another, and that is the widest of several such stretches. But to count as hyperbolic it has to be larger in size than ε₂ in both, and no such range is 0.05 eV wide. Within that stretch it comes nearest at 2.16 eV, where ε is 12 + 18i along a, 4.5 + 20i along b and −5.9 + 23i along c.", "The remaining notes are on the crystal's structure and ground state.", "The crystal's relaxation began in space group C2/m with 12 atoms in the primitive cell, and ended within 0.03 Å of the higher symmetry of space group Immm."]}, "run_times": {"this_property": ["r²SCAN single point with independent-particle optics (12 atoms, 225 k-points, 186 bands, k·p interpolation between the k-points): 78 s on 16 vCPUs (AMD EPYC)."]}}